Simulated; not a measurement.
{"formula": "MgV(CO3)2", "space_group": "R-3", "property": "dielectric response", "method": {"name": "r²SCAN+U (U = 1 eV on V) finite displacements for the vibrations and the Born charges, by forces and Berry phases, and HSE06 perturbation theory for the electronic permittivity, at 0 K, in its magnetic order and averaged over that order's domains", "program": "dft", "known_error": "In our tests of this method on magnetic insulators in which HSE06 gave a value, most of them with a U, the electronic permittivity was typically 5% from the measured one (12 crystals, whose mean errors reached 10%), and the static one typically 7% (15, many measured at room temperature, whose mean errors reached 21%)."}, "notes": ["Perturbation theory here doesn't take r²SCAN with spin, so the electronic permittivity is HSE06's, on the same structure.", "The indices and the reflectance, at normal incidence, hold well below the gap and above the vibrations, and the polarisability is by Clausius and Mossotti's relation. A single permittivity is a mean over directions, and the single index and the reflectance follow from the mean electronic permittivity. The principal indices are listed lowest first, and the birefringence is their spread.", "Tensors have x along a and y in the plane of a and b, and a Born tensor is that of the atom at its site's listed position, with a row for each direction of the field.", "The listed frequencies are harmonic, at Γ and transverse, with each degenerate set given once. Stability away from Γ wasn't calculated.", "The remaining notes are on the crystal's structure and ground state.", "In our tests on oxides, the gap in r²SCAN with a U missed measured ones by 0.5 eV on average, and was about as often too wide as too narrow.", "r²SCAN+U can choose the wrong magnetic order, or give one to a crystal that really has none."], "structure": {"cell": {"a": 4.689, "c": 15.048}, "sites": [["Mg", "3a", 0, 0, 0], ["V", "3b", 0, 0, 0.5], ["C", "6c", 0, 0, 0.2515], ["O", "18f", 0.0085, 0.2782, 0.7487]], "relaxed_in": "r²SCAN+U (U = 1 eV on V)", "starting_structure": "a calculated one from the Open Quantum Materials Database"}, "values": {"static_permittivity": 5.94, "electronic_permittivity": 2.95, "ionic_permittivity": 2.99, "refractive_index": 1.72, "principal_refractive_indices": [1.578, 1.784, 1.784], "birefringence": 0.206, "reflectance_below_the_gap": 0.07, "electronic_polarisability_Å3_per_formula_unit": 8.98, "static_permittivity_tensor": [[6.48, 0, 0], [0, 6.48, 0], [0, 0, 4.87]], "electronic_permittivity_tensor": [[3.18, 0, 0], [0, 3.18, 0], [0, 0, 2.49]], "born_charges_e": [{"site": "Mg", "mean": 2.3, "tensor": [[2.31, -0.24, 0], [0.24, 2.31, 0], [0, 0, 2.26]]}, {"site": "V", "mean": 2.09, "tensor": [[2.23, 0.25, 0], [-0.25, 2.23, 0], [0, 0, 1.81]]}, {"site": "C", "mean": 2.34, "tensor": [[3.26, -0.22, 0], [0.22, 3.26, 0], [0, 0, 0.49]]}, {"site": "O", "mean": -1.51, "tensor": [[-1.62, 0.68, 0.23], [0.54, -2.07, 0.05], [0.17, 0.08, -0.84]]}], "infrared_active_frequencies_cm-1": [223, 225, 295, 330, 377, 384, 741, 851, 1099, 1427], "permittivity_that_each_adds": [0.29, 0.41, 0.15, 0.03, 1.24, 0.31, 0.03, 0.04, 0.0, 0.49], "other_optical_frequencies_cm-1": [228, 296, 339, 382, 735, 856, 1096, 1456], "highest_polar_longitudinal_frequency_cm-1": 1590}, "ground_state": {"method": "r²SCAN+U", "program": "dft", "energy_above_hull_meV_per_atom": 15, "magnetic_order": "antiferromagnetic"}, "notes_on_the_results": {"notes": ["Of the 2.99 that the ions add to the mean permittivity, 1.24 comes from the vibration at 377 cm⁻¹ (kinetic energy 41% O, 33% Mg and 20% V), 0.49 from that at 1427 cm⁻¹ (73% C and 26% O) and 0.41 from that at 225 cm⁻¹ (62% O and 31% V). The lowest vibration that adds 0.1 or more is at 223 cm⁻¹ (84% O), and adds 0.29. The polar vibrations' mean frequency, weighted by what each adds and taken over inverse squares, is 333 cm⁻¹.", "The lowest optical vibration's kinetic energy is 84% O, and the highest one's 74% C and 26% O.", "The structure's symmetry forbids piezoelectricity.", "For comparison, the crystal was relaxed again and calculated wholly in PBEsol, with a U of 2.4 eV on V. Its volume there is 0.5% smaller. Its gap on the k-mesh is then 2.66 eV. That gives a mean electronic permittivity of 3.29 and a static one of 6.36, with the lowest vibration at 219 cm⁻¹. That relaxation, and any run in PBEsol with phonons or Berry phases, count in this record's times, but not in its values."]}, "run_times": {"this_property": ["r²SCAN+U finite-difference Γ-point phonons with their ground state (20 atoms, 72 k-points, spin-polarised): 4.4 min on 16 vCPUs (AMD EPYC).", "r²SCAN+U single point with Berry-phase polarisation, 31 runs (20 atoms, 120 k-points, spin-polarised): 13 to 62 s each on 16 vCPUs, summing to 17 min.", "HSE06 single point (20 atoms, 24 k-points, spin-polarised): 52 s on 16 vCPUs (Intel Xeon).", "HSE06 DFPT permittivity and Born charges with their ground state (20 atoms, 24 k-points, further k-points of its own for the field's response, spin-polarised): 2.7 min on 16 vCPUs (AMD EPYC).", "PBEsol+U single point (20 atoms, 54 k-points, spin-polarised): 14 s on 4 vCPUs (AMD EPYC).", "PBEsol+U single point (20 atoms, 224 k-points, spin-polarised): 11 s on 16 vCPUs (AMD EPYC).", "PBEsol+U relaxation (20 atoms, 54 k-points, spin-polarised, 6 steps): 8 s on 16 vCPUs (AMD EPYC).", "PBEsol+U single point with band energies, 3 runs (20 atoms, 224 k-points, spin-polarised): from 15 s (bands at 74 k-points) to 30 s (bands at 200 k-points) on 16 vCPUs (AMD EPYC), summing to 61 s.", "PBEsol+U DFPT Γ-point phonons, permittivity and Born charges with their ground state (20 atoms, 72 k-points, further k-points of its own for the field's response, spin-polarised): 81 s on 16 vCPUs (Intel Xeon).", "Together these used 7.5 vCPU-hours."]}}